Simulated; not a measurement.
{"formula": "RbSn2VBr8", "space_group": "P-1", "property": "orbital make-up of the electronic states", "method": {"name": "r²SCAN+U+rVV10 (U = 1 eV on V), with Löwdin's projections of the states", "program": "our DFT code", "known_error": "In our tests on eleven compounds of Cr to Ni, VASP's U, which acts on other orbitals than our DFT code's, gave the d states 1 to 9 points more of the valence edge, in one made the lowest empty state another band's, and moved the d states' centre up by up to 0.4 eV and the anion's p down by up to 0.6 in the five where those were compared, while another choice of orbitals often changes a share by 10 to 60% of itself."}, "notes": ["Our DFT code projects the states on free atoms' orbitals, made orthogonal by Löwdin's method, and our own script averages over energy, so counts and shares are approximate.", "A shell's centre is the mean energy of the middle 80% of its filled states, over all its element's atoms, and its marks are the means around their 10% and 90% points. Its count includes its share of the bonds, so a formally empty shell has one too.", "Energies are from the valence-band top, and states are counted down to −17 eV. A shell may have gaps between its marks, so its centre is a mean and needn't be a level. Weight in a distant band can pull a mark far out, and the centre too.", "The U lowers the filled states of the shell that it acts on and raises the empty ones, so these figures depend on its size.", "The shares of the highest filled and the lowest empty state are means over any states that are degenerate with them. Those within 0.3 eV can differ, since a flatter band nearby can outweigh that state.", "The rest of the states lies in shells that aren't named, such as most elements' outer s, or in no orbital, as between the atoms. Most metals' empty p shells aren't projected on, so their neighbours' counts and shares take in part of that weight.", "These states are calculated without spin–orbit coupling, which would split Br 4p, Rb 4p and Sn 5p.", "The remaining notes are on the crystal's structure and ground state.", "In our tests on five chlorides and bromides, the gap in r²SCAN with a U was up to 1.5 eV too narrow.", "r²SCAN+U+rVV10 can choose the wrong magnetic order, or give one to a crystal that really has none."], "caution": "The crystal's structure or ground state is in some doubt; see the notes after the results.", "values": {"filled_shells": {"Rb 4p": {"electrons_per_atom": 6.0, "centre_eV": -9.96, "lower_mark_eV": -10.0, "upper_mark_eV": -9.9}, "Sn 5s": {"electrons_per_atom": 1.9, "centre_eV": -4.84, "lower_mark_eV": -7.2, "upper_mark_eV": -0.3}, "Sn 5p": {"electrons_per_atom": 1.5, "centre_eV": null, "lower_mark_eV": null, "upper_mark_eV": -1.1}, "V 3d": {"electrons_per_atom": 3.5, "centre_eV": -1.91, "lower_mark_eV": -4.0, "upper_mark_eV": -0.4}, "Br 4p": {"electrons_per_atom": 5.4, "centre_eV": -2.21, "lower_mark_eV": -3.9, "upper_mark_eV": -0.9}}, "shares_within_0.3_eV_of_the_valence_band_top_percent": {"Br 4p": 63, "Sn 5s": 21, "V 3d": 11, "Sn 5p": 5, "the rest": 1}, "shares_within_0.3_eV_of_the_conduction_band_bottom_percent": {"V 3d": 80, "Br 4p": 16, "Sn 5s": 2, "Sn 5p": 1, "the rest": 1}, "shares_of_the_highest_filled_state_percent": {"Br 4p": 61, "Sn 5s": 21, "V 3d": 14, "Sn 5p": 3, "the rest": 1}, "shares_of_the_lowest_empty_state_percent": {"V 3d": 80, "Br 4p": 13, "Sn 5p": 2, "Sn 5s": 1, "the rest": 3}, "other_spins_edge_below_the_valence_band_top_eV": 0.03, "other_spins_edge_above_the_conduction_band_bottom_eV": 1.3, "top_and_bottom_have_opposite_spins": false}, "structure": {"cell": {"a": 7.285, "b": 6.731, "c": 8.269, "alpha": 106.44, "beta": 90.39, "gamma": 89.8}, "sites": [["Rb", "1a", 0, 0, 0], ["Sn", "2i", 0.4408, 0.4802, 0.7366], ["V", "1g", 0, 0.5, 0.5], ["Br", "2i", 0.0648, 0.3901, 0.7738], ["Br", "2i", 0.2446, 0.2485, 0.352], ["Br", "2i", 0.2404, 0.7823, 0.5976], ["Br", "2i", 0.5734, 0.2294, 0.9578]], "relaxed_in": "r²SCAN+U+rVV10 (U = 1 eV on V)", "starting_structure": "a calculated one from the Alexandria database"}, "ground_state": {"method": "r²SCAN+U+rVV10", "program": "our DFT code", "energy_above_hull_meV_per_atom": 40, "magnetic_order": "ferromagnetic", "kind_of_order_is_decided_in_this_method": false}, "notes_on_the_results": {"notes": ["Part of Sn 5p lies far down, among the s bands, which pull its lower mark down to −14.2 eV, and can pull its centre too, which comes out at −4.06 eV, so neither is given as a value.", "The highest energy at which Rb 4p holds most of the states is −9.89 eV, and the next band begins 3.25 eV above that.", "The remaining notes are on the crystal's structure and ground state.", "The crystal's relaxation moved far from the starting structure.", "The magnetic order is undecided, since the lowest states are too close to rank with confidence.", "The gap depends on the order: in r²SCAN+U+rVV10 and on the same k-points, another state, with opposed spins and no net moment, has a gap that is 0.06 eV wider.", "The electrons with a U may settle in several states, and this is the lowest that a search found in this cell."]}, "run_times": {"this_property": ["Our DFT code, r²SCAN+U+rVV10 single point with density of states (12 atoms, 80 k-points, 504-point k-mesh for the density of states, spin-polarised): 3.0 min on 16 vCPUs (Intel Xeon)."]}}